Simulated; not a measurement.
{"formula": "KEu2Cl6", "space_group": "P-31m", "property": "electric field gradients and quadrupole couplings", "method": {"name": "r²SCAN+rVV10", "program": "dft", "known_error": "In our tests on 74 crystals, none a known magnet or with a U, 83 quadrupole couplings lay typically 10% from the measured ones, but small ones can be far off, and in four salts with nearly degenerate d orbitals Fe's Mössbauer splittings were mostly 1.6 to 3 times too large."}, "notes": ["The gradients are for atoms at rest. Vzz is the tensor's principal value of largest size. A coupling is the size of eQVzz/h, for the isotope's tabulated quadrupole moment Q (Stone, IAEA, INDC(NDS)-0833, 2021).", "Spin–orbit coupling is left out, which can move the gradients at and beside Eu. In our tests it moved some heavy elements' by next to nothing, and Bi's in Bi₂Se₃ by over half.", "The gradients are those of the magnetic state, whose order, uneven filling of the orbitals or slight distortion can give a site a gradient or an asymmetry that the structure's symmetry forbids. Where it makes a site's atoms differ, the largest is given. An NQR line leaves out the hyperfine field of that order, which would split it.", "The remaining notes are on the crystal's structure and ground state.", "r²SCAN can make the volume of a compound of divalent Eu 5% too small."], "caution": "Some of these results are doubtful; see the notes after them.", "values": {"sites": {"K": {"Vzz_1e21_V_per_m2": 0.46, "asymmetry": 0.0, "isotope": "39K", "quadrupole_coupling_size_MHz": 0.666, "highest_NQR_line_MHz": 0.333}, "Eu": {"Vzz_1e21_V_per_m2": null}, "Cl": {"Vzz_1e21_V_per_m2": -2.93, "asymmetry": 0.09, "Vzz_axis": "at 85° to its shortest bond (to Eu)", "isotope": "35Cl", "quadrupole_coupling_size_MHz": 5.8, "highest_NQR_line_MHz": 2.9}}}, "structure": {"cell": {"a": 7.271, "c": 6.292}, "sites": [["K", "1a", 0, 0, 0], ["Eu", "2d", "1/3", "2/3", 0.5], ["Cl", "6k", 0.3629, 0, 0.2605]], "relaxed_in": "r²SCAN+rVV10", "starting_structure": "a guess, made by putting other elements into another crystal's structure, and relaxing or resizing it with learned potentials"}, "ground_state": {"method": "r²SCAN+rVV10", "program": "dft", "energy_above_hull_meV_per_atom": 37, "magnetic_order": "ferromagnetic", "kind_of_order_is_decided_in_this_method": false}, "notes_on_the_results": {"notes": ["In 10²¹ V/m², Vzz comes out as +2.84 (asymmetry 0.00) at Eu. That isn't given as a value, since the f shell isn't half full, and this calculation can't be relied on for which of its orbitals are filled.", "Among the atoms of Cl, Vzz lies along 3 different directions.", "By Löwdin's projections, Cl's p orbital along the axis of Vzz holds 1.87 electrons, and the two across it 1.82 each on average. These counts move charge from anions to cations, so they compare only between sites with like neighbours, and to about 0.03 electron. In our tests an imbalance of under 0.2 electron followed the gradient poorly.", "At K, a coarser mesh of k-points may change the gradient by up to a quarter, or by 0.04 × 10²¹ V/m² where it is small.", "The remaining notes are on the crystal's structure and ground state.", "The magnetic order is undecided, since the lowest states are too close to rank with confidence.", "r²SCAN puts europium's filled 4f states too high, which often closes a gap, and then makes its magnetic order unreliable. In that functional the crystal's electrons nearly fill whole bands, so the real one may well be a semiconductor.", "r²SCAN+rVV10 can choose the wrong magnetic order in a metal."]}, "run_times": {"this_property": ["r²SCAN+rVV10 single point with electric field gradients, 2 runs (9 atoms, spin-polarised): 62 s (768 k-points) and 2.2 min (1,872 k-points) on 16 vCPUs (Intel Xeon).", "r²SCAN+rVV10 single point (9 atoms, 392 k-points, spin-polarised): 46 s on 16 vCPUs (Intel Xeon).", "Together these used 65 vCPU-minutes."]}}